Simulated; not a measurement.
{"material": "amorphous SiO₂/largely crystalline HfO₂ with an oxide layer of 75% Sr and 25% Ca", "family": "dipole layers between amorphous silica and largely crystalline hafnia", "design": {"dopant": "Sr", "codopant": "Ca", "share": 25}, "added_cations_1e14_per_cm2": {"Ca": 1.81, "Sr": 5.44}, "method": "Learned potentials made this structure. NEP89 quenched the two films, and PET-MAD relaxed them, and then, with every mass set to 25 u, melted the middle of the stack at 5000 K, held it at 3200 K for 4.5 ps, cooled it to 1400 K in 9 ps and then to 100 K, and relaxed it. r²SCAN at 500 eV (PAW, Γ point, dipole correction) then relaxed it for up to 12 steps, towards 0.12 eV/Å. Atoms tagged 0 stayed where the potentials put them, and those tagged 2 moved as one body. The undoped stacks' and crystalline oxides' values were calculated beforehand in the DFT code, with the same PAW files. A threshold shift is the vacuum step of a blank, which is the same stack with a layer of HfO₂, less this stack's.", "check_against_measurements": "This method missed its check: for six elements, differences between mean shifts were 0.32 V off, where 0.25 was allowed and predicting no change gives 0.44. That supports a large change's direction, and not its size. The other quantities are unchecked. No measured shift was compared for Ca. Measured with Sr alone, in other stacks: the most negative of five caps of unknown dose (Kirsch et al., Applied Physics Letters, 2008), whose shifts were 0.25 to 0.6 V in size (Sivasubramani et al., VLSI Symposium 2007).", "limits": "There is no silicon channel, gate metal or fixed charge, and the layer was put at the interface by hand. The potentials have no explicit long-range electrostatics. PET-MAD's energies favour large dipoles more than r²SCAN's do, so it probably exaggerates differences between layers. The slab's free faces can set its gap. The melt's height is fixed by an assumed volume for each oxide, which the added thickness mostly repeats.", "note": "This is one small glass. Its step scatters from glass to glass by 0.6 to 1.2 V, depending on the layer, so only the mean of many is a prediction. A state's shares are as the DFT code divides it among the atoms, and another division would give other shares.", "zero_of_the_shifts": "The blank only adds HfO₂ to HfO₂, which should shift nothing, yet its vacuum step lies 0.26 ± 0.05 V from that of the stack with no layer, for an unknown cause. So the zero of these shifts is unsure by about that much, and those from the blank were mostly more negative than the measured ones.", "threshold_shift_of_all_cells_V": {"mean": -1.085, "standard_error": 0.088, "cells": 127, "mean_from_the_stack_with_no_layer": -0.816}, "r2SCAN": {"vacuum_step_hafnia_less_silica_eV": -1.086, "slab_gap_eV": 4.157, "highest_filled_state_shares": {"O": 0.94, "Si": 0.0, "Hf": 0.06, "Sr": 0.0, "Ca": 0.0}, "lowest_empty_state_shares": {"O": 0.54, "Si": 0.0, "Hf": 0.43, "Sr": 0.01, "Ca": 0.02}, "threshold_shift_V": -0.589, "largest_force_left_eV_per_angstrom": 0.103, "dopants": {"Ca": {"effective_coordination_number": 4.52, "oxygen_bond_angstrom": 2.344, "share_of_its_oxygens_on_Si": 0.11, "share_of_its_oxygens_on_Hf": 0.89}, "Sr": {"effective_coordination_number": 5.75, "oxygen_bond_angstrom": 2.575, "share_of_its_oxygens_on_Si": 0.71, "share_of_its_oxygens_on_Hf": 0.55}}, "Si_O_Si_bridges": 40, "oxygens_on_one_Si": 16, "O_O_bonds": 0}, "structure_from_the_learned_potentials": {"cell_angstrom": [10.5, 10.5, 29.0], "elements": "O O O Si O O O Si Si Si O O O O Si O O O O O O O O O O Si Si O O O Si Si O Si O O Si O O O Si Si Si O Si O O Si O O O O O O O O Si O Si O O Si Si O Si O Si Si O Si O O O Hf O O Hf O O Hf O O O Hf O O Hf Hf Hf O O Hf Hf O O O Hf Hf O O O O O O O Hf O Hf Hf Hf O O O O O O O Hf O O Hf O O Hf O Hf O O O Hf Hf O Hf O O O O O O O O Hf Hf O O O Sr Sr O O Sr O Sr Sr Sr Ca Ca O O O", "tags": "1001110110101101100000101001101011100010000010100111001000101100001101112212211111121222211122112122221221111212122211112211211111112121122221211111111111111111", "positions_angstrom": [[6.448, 9.337, 12.361], [8.244, 7.063, 5.124], [1.873, 1.411, 6.943], [2.364, 5.596, 11.716], [1.625, 6.602, 15.094], [2.235, 6.203, 10.173], [1.326, 9.439, 7.212], [7.187, 6.6, 10.579], [10.03, 2.716, 9.602], [7.905, 9.722, 8.419], [8.36, 3.518, 13.219], [9.821, 8.393, 6.402], [8.456, 7.44, 11.083], [9.394, 1.86, 10.769], [4.308, 3.884, 6.332], [2.74, 1.442, 11.352], [3.602, 3.826, 10.36], [9.495, 9.501, 8.749], [7.973, 9.884, 5.208], [5.726, 4.216, 5.609], [7.394, 2.097, 5.476], [3.8, 10.243, 7.437], [2.242, 9.43, 12.03], [7.485, 3.846, 7.525], [7.329, 5.941, 9.114], [7.238, 3.66, 5.912], [0.405, 1.994, 6.692], [10.196, 8.035, 13.757], [6.915, 5.437, 11.682], [1.698, 5.361, 7.679], [5.964, 9.206, 10.81], [2.68, 9.256, 8.06], [1.186, 6.438, 12.458], [2.985, 10.309, 10.951], [8.347, 4.345, 15.818], [7.784, 0.582, 7.538], [1.443, 4.853, 6.148], [3.001, 4.612, 5.638], [5.218, 3.826, 13.063], [8.394, 4.509, 5.134], [8.338, 4.94, 8.383], [3.43, 1.327, 7.332], [1.965, 6.646, 8.618], [0.536, 7.417, 8.675], [6.298, 0.131, 13.444], [4.382, 4.26, 7.936], [9.277, 4.182, 9.462], [0.031, 8.687, 7.805], [7.431, 8.528, 7.38], [2.262, 9.82, 9.54], [4.562, 10.016, 10.695], [6.724, 1.446, 12.547], [0.649, 3.451, 6.055], [0.347, 5.81, 5.345], [7.034, 9.846, 9.754], [4.195, 2.248, 6.245], [9.213, 5.822, 5.66], [9.158, 5.789, 7.287], [4.537, 5.203, 13.653], [9.852, 1.128, 5.812], [1.964, 4.004, 12.074], [2.334, 2.954, 10.851], [8.248, 0.815, 5.984], [3.086, 7.684, 7.999], [8.273, 8.459, 5.965], [10.147, 2.132, 8.088], [0.482, 6.647, 13.958], [4.623, 3.276, 9.228], [3.798, 1.894, 8.805], [9.218, 3.984, 14.521], [3.776, 5.972, 12.408], [5.875, 7.617, 10.504], [9.08, 1.152, 21.6], [5.156, 9.989, 22.301], [7.578, 7.18, 15.908], [3.883, 2.846, 23.499], [5.356, 6.309, 21.989], [6.092, 9.521, 20.401], [9.403, 8.071, 21.04], [0.379, 4.33, 18.994], [5.531, 6.179, 14.467], [9.925, 0.355, 16.922], [0.115, 2.722, 17.679], [2.776, 7.872, 23.245], [7.949, 10.266, 18.734], [0.988, 4.522, 21.806], [5.25, 2.776, 21.958], [7.71, 1.109, 23.137], [0.318, 6.518, 21.788], [7.874, 2.392, 19.0], [8.903, 7.743, 18.097], [6.419, 0.903, 19.469], [2.536, 4.525, 23.108], [3.337, 9.826, 23.694], [8.703, 3.962, 21.259], [7.191, 6.937, 20.915], [10.418, 2.72, 22.066], [0.918, 1.488, 16.06], [5.955, 8.257, 22.79], [6.804, 6.097, 23.486], [3.742, 4.429, 21.463], [6.27, 4.495, 21.582], [5.091, 6.007, 19.884], [8.67, 9.63, 23.099], [1.082, 8.467, 22.336], [8.691, 5.852, 17.089], [6.772, 5.455, 17.858], [3.935, 9.366, 17.598], [7.12, 4.291, 19.604], [7.931, 7.731, 22.66], [4.909, 0.519, 18.275], [9.079, 2.779, 23.618], [2.39, 2.905, 16.272], [1.405, 2.855, 23.671], [1.506, 6.28, 23.55], [1.06, 0.863, 22.13], [4.38, 8.352, 15.976], [7.342, 8.259, 19.365], [9.893, 5.448, 14.136], [8.97, 5.002, 18.954], [10.167, 9.959, 21.537], [3.81, 7.899, 21.587], [0.128, 10.233, 19.631], [2.279, 4.95, 16.336], [6.094, 0.166, 23.876], [5.63, 6.779, 16.477], [2.899, 8.046, 18.669], [0.349, 2.549, 20.047], [5.957, 8.244, 17.944], [3.286, 6.14, 19.277], [6.774, 3.382, 11.903], [1.105, 6.312, 19.9], [7.842, 4.423, 22.984], [3.859, 5.886, 17.235], [6.373, 1.048, 21.572], [2.391, 4.406, 18.573], [7.526, 10.29, 14.464], [6.604, 2.862, 23.467], [9.234, 6.155, 22.996], [3.76, 1.05, 21.623], [3.961, 6.137, 23.508], [9.622, 1.275, 18.723], [2.635, 1.245, 23.269], [5.515, 2.806, 19.808], [1.13, 2.989, 9.838], [6.02, 3.12, 9.998], [7.712, 7.261, 13.474], [9.389, 1.194, 13.087], [2.404, 0.033, 17.055], [4.792, 0.234, 13.994], [0.155, 8.319, 11.179], [0.346, 5.434, 17.167], [3.396, 2.206, 13.95], [2.706, 9.138, 14.334], [3.072, 2.078, 18.844], [0.568, 8.244, 18.629], [8.197, 9.433, 16.431], [1.395, 0.7, 14.354], [10.274, 2.79, 14.801], [3.418, 4.628, 14.666]]}, "structure_after_r2SCAN": {"cell_angstrom": [10.5, 10.5, 29.0], "elements": "O O O Si O O O Si Si Si O O O O Si O O O O O O O O O O Si Si O O O Si Si O Si O O Si O O O Si Si Si O Si O O Si O O O O O O O O Si O Si O O Si Si O Si O Si Si O Si O O O Hf O O Hf O O Hf O O O Hf O O Hf Hf Hf O O Hf Hf O O O Hf Hf O O O O O O O Hf O Hf Hf Hf O O O O O O O Hf O O Hf O O Hf O Hf O O O Hf Hf O Hf O O O O O O O O Hf Hf O O O Sr Sr O O Sr O Sr Sr Sr Ca Ca O O O", "tags": "1001110110101101100000101001101011100010000010100111001000101100001101112212211111121222211122112122221221111212122211112211211111112121122221211111111111111111", "positions_angstrom": [[6.314, 9.482, 12.327], [8.244, 7.063, 5.124], [1.873, 1.411, 6.943], [2.218, 5.692, 11.712], [1.343, 6.765, 15.0], [2.236, 6.197, 10.153], [1.326, 9.439, 7.212], [7.104, 6.693, 10.539], [10.073, 2.737, 9.592], [7.905, 9.722, 8.419], [8.108, 3.676, 13.211], [9.821, 8.393, 6.402], [8.348, 7.554, 11.066], [9.57, 1.82, 10.777], [4.308, 3.884, 6.332], [2.646, 1.498, 11.327], [3.634, 3.822, 10.397], [9.495, 9.501, 8.749], [7.973, 9.884, 5.208], [5.726, 4.216, 5.609], [7.394, 2.097, 5.476], [3.8, 10.243, 7.437], [2.185, 9.492, 12.002], [7.485, 3.846, 7.525], [7.34, 5.962, 9.118], [7.238, 3.66, 5.912], [0.405, 1.994, 6.692], [10.076, 8.264, 13.605], [6.728, 5.595, 11.674], [1.698, 5.361, 7.679], [5.894, 9.303, 10.762], [2.68, 9.256, 8.06], [0.97, 6.514, 12.346], [2.924, 10.38, 10.927], [8.019, 4.752, 15.727], [7.784, 0.582, 7.538], [1.443, 4.853, 6.148], [3.001, 4.612, 5.638], [5.007, 4.019, 13.165], [8.394, 4.509, 5.134], [8.338, 4.94, 8.383], [3.43, 1.327, 7.332], [1.965, 6.646, 8.618], [0.536, 7.417, 8.675], [6.084, 0.311, 13.37], [4.382, 4.26, 7.936], [9.259, 4.172, 9.467], [0.031, 8.687, 7.805], [7.431, 8.528, 7.38], [2.219, 9.852, 9.518], [4.5, 10.117, 10.623], [6.494, 1.616, 12.466], [0.649, 3.451, 6.055], [0.347, 5.81, 5.345], [7.018, 9.905, 9.737], [4.195, 2.248, 6.245], [9.213, 5.822, 5.66], [9.158, 5.789, 7.287], [4.301, 5.394, 13.728], [9.852, 1.128, 5.812], [1.903, 4.08, 12.05], [2.304, 3.024, 10.834], [8.248, 0.815, 5.984], [3.086, 7.684, 7.999], [8.273, 8.459, 5.965], [10.147, 2.132, 8.088], [0.251, 6.822, 13.82], [4.618, 3.281, 9.229], [3.798, 1.894, 8.805], [8.926, 4.268, 14.491], [3.579, 6.135, 12.452], [5.801, 7.722, 10.42], [8.563, 1.602, 21.569], [4.64, 10.439, 22.27], [7.227, 7.555, 15.891], [3.366, 3.296, 23.467], [4.839, 6.76, 21.957], [5.678, 9.945, 20.378], [8.869, 8.542, 20.99], [-0.022, 4.745, 18.955], [5.264, 6.418, 14.508], [9.556, 0.681, 16.915], [-0.192, 3.061, 17.659], [2.259, 8.322, 23.213], [7.553, 10.684, 18.738], [0.471, 4.972, 21.774], [4.733, 3.226, 21.927], [7.193, 1.56, 23.105], [-0.198, 6.969, 21.757], [7.44, 2.811, 18.942], [8.528, 8.126, 18.088], [6.004, 1.328, 19.447], [2.019, 4.975, 23.076], [2.82, 10.277, 23.662], [8.174, 4.392, 21.23], [6.708, 7.361, 20.893], [9.901, 3.171, 22.034], [0.603, 1.777, 16.078], [5.438, 8.708, 22.758], [6.288, 6.547, 23.454], [3.225, 4.88, 21.431], [5.754, 4.945, 21.55], [4.612, 6.477, 19.854], [8.153, 10.081, 23.067], [0.565, 8.917, 22.304], [8.315, 6.232, 17.073], [6.372, 5.822, 17.822], [3.597, 9.717, 17.576], [6.698, 4.681, 19.589], [7.414, 8.181, 22.628], [4.533, 0.913, 18.226], [8.562, 3.23, 23.586], [2.105, 3.156, 16.32], [0.888, 3.305, 23.639], [0.99, 6.731, 23.518], [0.543, 1.314, 22.098], [3.999, 8.682, 15.962], [6.971, 8.683, 19.373], [9.585, 5.699, 13.975], [8.561, 5.377, 18.93], [9.65, 10.41, 21.505], [3.293, 8.35, 21.555], [-0.301, 10.689, 19.627], [1.95, 5.21, 16.327], [5.577, 0.617, 23.844], [5.267, 7.128, 16.475], [2.494, 8.446, 18.616], [-0.191, 3.002, 20.028], [5.616, 8.649, 17.899], [2.824, 6.544, 19.242], [6.512, 3.574, 11.945], [0.639, 6.747, 19.864], [7.325, 4.873, 22.952], [3.467, 6.249, 17.212], [5.856, 1.498, 21.54], [1.985, 4.773, 18.554], [7.302, 10.542, 14.415], [6.087, 3.312, 23.435], [8.718, 6.606, 22.964], [3.243, 1.5, 21.591], [3.444, 6.588, 23.476], [9.201, 1.696, 18.676], [2.118, 1.696, 23.238], [5.07, 3.225, 19.773], [1.158, 3.128, 9.756], [6.029, 3.195, 9.975], [7.502, 7.455, 13.464], [9.225, 1.402, 13.109], [2.023, 0.344, 17.041], [4.573, 0.401, 13.905], [0.012, 8.541, 11.122], [-0.048, 5.775, 17.11], [3.182, 2.392, 14.026], [2.309, 9.365, 14.335], [2.683, 2.454, 18.813], [0.189, 8.779, 18.541], [7.74, 9.806, 16.464], [1.073, 0.986, 14.348], [10.003, 3.12, 14.842], [3.175, 4.827, 14.73]]}, "run_times": ["melt and quench of 2 cells with the learned potential PET-MAD, 64 runs (160 atoms): 2,532 to 5,174 s each on 4 vCPUs (AMD EPYC, Intel Xeon).", "r²SCAN relaxation, 127 runs (160 atoms): 103 to 1,049 s each on 16 vCPUs (AMD EPYC, Intel Xeon).", "HSE06 single point, 4 runs (160 atoms): 415 to 643 s each on 16 vCPUs (AMD EPYC)."]}